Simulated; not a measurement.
{"material": "amorphous Hf₇₄Zr₂₁Ti₅ oxide", "family": "amorphous high-κ oxides", "design": {"base": "Hf", "second": "Zr", "second_percent": 21, "third": "Ti", "third_percent": 5, "fourth": null, "fourth_percent": 0, "nitrogen": 0}, "nominal_atomic_percent": {"Hf": 24.67, "O": 66.67, "Ti": 1.67, "Zr": 7.0}, "method": "One cell of this glass, which learned potentials quenched from the melt and DFT then relaxed. One cell's values scatter about the glass's. Springs kept the hot anions from pairing. So fast a quench leaves more disorder than a real glass has, and the composition may really crystallise or unmix. VASP then calculated the cells in r²SCAN+rVV10 at one k-point, without spin. A cell counts as relaxed if no force is over 0.15 eV/Å. A learned potential proposes how the ions follow a strain or a field, and directions in which it slides are pinned. That can leave one cell's modulus a fifth too high. The moduli are Voigt's averages, an upper bound. Neighbours are counted within 1.32 times the cation's usual distance to its three nearest anions, and their means are over the cations. The mean bond length averages each kind of bond's median. The formation energy is from the elements' crystals and molecules, whose runs had their own cutoff and k-meshes, with no correction. The electrons' responses are plain r²SCAN's. The spectrum is of independent electrons on a finer mesh, with the empty bands raised by HSE06's shift. Tauc's line is fitted where α is 30,000 to 200,000 per cm, and no gap is given where it ends well below the cells' lowest transitions. The index is at 633 nm, from ε∞ in a finite field, with that spectrum's dispersion.", "check_against_measurements": {"summary": "Against measurements on dense films and bulk glasses of oxides and oxynitrides, this method's mean error, and its root-mean-square error in a change, were: density 1% low and 5% (45 cases); Young's modulus 18% low and 21% (29 cases); index 1% high and 3% (34 cases); dielectric constant κ 3% low and 37% (76 cases); Tauc gap 13% low and 23% (31 cases, and 1 with no value). Over amorphous materials of all sorts, they were 1% high and 2% for 50 bond lengths, and 1% high and 13% for 53 coordination numbers. No formation energy or thermal conductivity was compared.", "properties": {"density": {"bar": "met", "least_change_taken_as_resolved": "12%"}, "Young's modulus": {"bar": "missed, with an error in a change of 21% (23% among films), against a bar of 11% and 64% for predicting no change", "least_change_taken_as_resolved": "26%"}, "refractive index": {"bar": "missed, with an error in a change of 4.1% among films, against a bar of 3.5% and 19% for predicting no change", "least_change_taken_as_resolved": "7%"}, "dielectric constant κ": {"bar": "missed, with an error in a change of 37% (45% among films), against a bar of 15% and 90% for predicting no change", "least_change_taken_as_resolved": "57%"}, "Tauc gap": {"bar": "missed, with an error in a change of 23%, against a bar of 9% and 39% for predicting no change", "least_change_taken_as_resolved": "26%"}, "mean bond length": {"bar": "missed, with an error in a change of 2.7% among films, against a bar of 2% and 22% for predicting no change", "least_change_taken_as_resolved": "4%"}, "mean coordination number": {"bar": "missed, with an error in a change of 13% (15% among films), against a bar of 10% and 69% for predicting no change", "least_change_taken_as_resolved": "17%"}}}, "atoms_in_the_cell": {"Hf": 25, "O": 66, "Ti": 1, "Zr": 7}, "density_g_per_cm3": 8.337, "youngs_modulus_gpa": 143.876, "mean_coordination": 6.303, "mean_bond_length_angstrom": 2.104, "formation_energy_ev_per_atom": -3.705, "static_dielectric_constant": 17.903, "refractive_index": 2.105, "tauc_gap_ev": 4.916, "bulk_modulus_gpa": 141.183, "shear_modulus_gpa": 54.082, "electronic_dielectric_constant": 4.297, "hse06_gap_between_levels_at_gamma_ev": 4.624, "failures": [], "structure_from_the_learned_potential": {"cubic_cell_side_angstrom": 10.736, "positions_angstrom": {"Hf": [[9.511, 6.567, 10.456], [7.927, 2.688, 2.354], [1.362, 4.983, 1.191], [1.096, 5.863, 6.3], [6.249, 5.083, 5.169], [0.581, 3.614, 8.872], [1.725, 8.405, 8.865], [5.736, 1.741, 4.895], [2.487, 0.43, 3.807], [0.38, 3.379, 3.729], [9.367, 9.36, 8.419], [8.615, 1.954, 10.051], [4.618, 10.163, 7.063], [5.1, 4.841, 2.228], [5.826, 10.502, 2.229], [1.023, 0.237, 7.176], [9.316, 10.404, 2.511], [9.146, 1.065, 5.393], [6.434, 9.846, 9.856], [1.215, 0.542, 0.111], [7.066, 8.791, 5.277], [0.633, 8.646, 5.022], [3.395, 5.362, 8.825], [8.757, 3.912, 6.769], [9.223, 6.012, 3.613]], "O": [[7.873, 3.532, 0.515], [7.05, 0.967, 3.301], [0.069, 2.053, 10.192], [8.201, 0.041, 9.417], [5.59, 6.441, 1.06], [5.914, 0.755, 0.505], [2.725, 9.849, 7.749], [4.52, 3.608, 8.741], [0.542, 10.303, 9.097], [10.324, 6.835, 5.2], [8.036, 7.7, 3.866], [10.706, 8.863, 3.132], [0.582, 0.104, 5.189], [6.808, 2.457, 9.201], [10.398, 5.017, 7.498], [7.661, 9.527, 1.749], [2.569, 9.467, 4.771], [2.051, 7.15, 5.019], [9.679, 0.354, 7.21], [2.17, 4.341, 10.06], [8.761, 1.203, 1.201], [5.208, 3.684, 0.543], [0.685, 7.067, 0.942], [10.139, 2.871, 5.623], [1.269, 3.171, 1.956], [10.516, 7.795, 9.228], [2.224, 9.226, 0.043], [5.212, 0.386, 8.76], [5.321, 6.071, 9.012], [1.663, 4.416, 5.082], [1.619, 0.148, 2.098], [1.567, 2.091, 7.597], [2.91, 7.008, 9.951], [7.986, 5.755, 9.418], [2.215, 4.417, 7.481], [8.139, 8.544, 7.021], [8.306, 5.095, 5.183], [8.792, 6.732, 1.569], [6.062, 3.306, 3.377], [4.847, 3.527, 5.661], [4.449, 0.726, 3.372], [5.647, 8.72, 8.342], [0.379, 8.842, 7.035], [4.577, 5.854, 4.117], [2.297, 6.841, 7.651], [6.944, 4.758, 7.335], [2.873, 8.285, 2.438], [5.655, 8.692, 3.346], [10.523, 4.876, 10.444], [2.026, 2.204, 4.454], [8.71, 10.002, 4.56], [4.833, 8.643, 5.783], [3.915, 1.115, 6.01], [6.314, 10.701, 5.832], [2.926, 1.346, 10.397], [10.442, 9.817, 0.841], [9.171, 3.965, 3.095], [7.905, 8.263, 9.633], [5.381, 8.96, 0.688], [6.866, 5.646, 3.087], [0.374, 5.381, 2.992], [7.56, 2.37, 5.741], [3.253, 5.633, 1.658], [6.45, 6.887, 6.019], [9.756, 1.5, 3.444], [9.33, 3.007, 8.479]], "Ti": [[1.05, 8.703, 1.564]], "Zr": [[6.876, 7.019, 8.063], [3.833, 7.585, 0.823], [2.886, 3.024, 6.123], [6.998, 7.559, 2.077], [3.814, 7.777, 4.318], [4.705, 1.984, 9.978], [6.485, 4.346, 9.634]]}}, "structure_relaxed_by_dft": {"cubic_cell_side_angstrom": 10.731, "positions_angstrom": {"Hf": [[9.509, 6.566, 10.444], [7.913, 2.694, 2.352], [1.346, 4.973, 1.181], [1.093, 5.87, 6.301], [6.256, 5.076, 5.157], [0.577, 3.609, 8.857], [1.726, 8.396, 8.861], [5.729, 1.735, 4.897], [2.47, 0.43, 3.819], [0.377, 3.378, 3.726], [9.371, 9.361, 8.42], [8.617, 1.96, 10.052], [4.625, 10.152, 7.073], [5.086, 4.843, 2.228], [5.813, 10.502, 2.234], [1.041, 0.232, 7.182], [9.304, 10.405, 2.509], [9.159, 1.068, 5.391], [6.448, 9.842, 9.865], [1.217, 0.546, 0.116], [7.063, 8.783, 5.271], [0.618, 8.645, 5.022], [3.394, 5.365, 8.82], [8.747, 3.911, 6.768], [9.215, 6.013, 3.606]], "O": [[7.869, 3.541, 0.515], [7.044, 0.969, 3.3], [0.068, 2.054, 10.188], [8.204, 0.049, 9.411], [5.581, 6.435, 1.066], [5.91, 0.757, 0.508], [2.733, 9.838, 7.754], [4.518, 3.609, 8.731], [0.547, 10.298, 9.095], [10.31, 6.834, 5.194], [8.034, 7.701, 3.854], [10.691, 8.856, 3.127], [0.595, 0.108, 5.187], [6.809, 2.456, 9.193], [10.386, 5.011, 7.49], [7.648, 9.535, 1.737], [2.56, 9.46, 4.786], [2.035, 7.142, 5.01], [9.69, 0.345, 7.204], [2.163, 4.349, 10.048], [8.75, 1.205, 1.206], [5.202, 3.682, 0.55], [0.685, 7.058, 0.933], [10.138, 2.87, 5.62], [1.275, 3.159, 1.951], [10.518, 7.779, 9.208], [2.209, 9.217, 0.05], [5.222, 0.384, 8.765], [5.323, 6.079, 9.007], [1.644, 4.418, 5.083], [1.613, 0.136, 2.101], [1.55, 2.097, 7.597], [2.914, 7.01, 9.939], [7.992, 5.745, 9.401], [2.215, 4.427, 7.473], [8.141, 8.556, 7.013], [8.312, 5.089, 5.175], [8.784, 6.725, 1.561], [6.061, 3.31, 3.379], [4.846, 3.522, 5.649], [4.438, 0.723, 3.386], [5.671, 8.726, 8.337], [0.39, 8.841, 7.035], [4.578, 5.855, 4.12], [2.314, 6.845, 7.643], [6.939, 4.755, 7.322], [2.875, 8.288, 2.442], [5.659, 8.699, 3.36], [10.509, 4.866, 10.441], [2.028, 2.21, 4.455], [8.706, 10.001, 4.549], [4.821, 8.617, 5.801], [3.907, 1.112, 6.024], [6.299, 10.688, 5.824], [2.927, 1.327, 10.369], [10.433, 9.812, 0.837], [9.163, 3.959, 3.103], [7.92, 8.255, 9.641], [5.375, 8.957, 0.695], [6.862, 5.645, 3.085], [0.365, 5.372, 2.98], [7.558, 2.36, 5.738], [3.242, 5.63, 1.651], [6.471, 6.884, 6.008], [9.765, 1.492, 3.443], [9.335, 2.988, 8.463]], "Ti": [[1.036, 8.699, 1.565]], "Zr": [[6.883, 7.011, 8.051], [3.82, 7.585, 0.825], [2.884, 3.03, 6.122], [6.996, 7.561, 2.075], [3.802, 7.775, 4.327], [4.712, 1.985, 9.967], [6.483, 4.348, 9.629]]}}, "run_times": ["melt and quench on the learned potential PET-MAD-S 1.6 (with VASP's single points, to correct its pressure), 6 runs (99 to 102 atoms): 6,811 to 9,753 s each on 4 vCPUs (AMD EPYC).", "r²SCAN+rVV10 relaxation in VASP, 6 runs (99 to 102 atoms): 404 to 7,920 s each on 16 vCPUs (AMD EPYC, Intel Xeon).", "r²SCAN response to a field in VASP, 4 runs (99 to 102 atoms): 904 to 2,538 s each on 16 vCPUs (AMD EPYC, Intel Xeon).", "r²SCAN+rVV10 force constants in VASP, 4 runs (99 to 102 atoms): 666 to 2,631 s each on 16 vCPUs (AMD EPYC).", "r²SCAN+rVV10 elastic constants in VASP, 6 runs (99 to 102 atoms): 1,065 to 1,536 s each on 16 vCPUs (AMD EPYC, Intel Xeon).", "HSE06 levels in VASP, 4 runs (99 to 102 atoms): 243 to 354 s each on 16 vCPUs (AMD EPYC, Intel Xeon).", "r²SCAN optical spectrum in VASP, 4 runs (99 to 102 atoms): 1,089 to 1,231 s each on 16 vCPUs (AMD EPYC)."]}